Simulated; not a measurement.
{"formula": "YNi4Rh", "space_group": "Cmmm", "property": "electric field gradients and quadrupole couplings", "method": {"name": "r²SCAN", "program": "our DFT code", "known_error": "In our tests on 74 crystals, none a known magnet or with a U, 83 quadrupole couplings lay typically 10% from the measured ones, but small ones can be far off, and in four salts with nearly degenerate d orbitals Fe's Mössbauer splittings were mostly 1.6 to 3 times too large."}, "notes": ["The gradients are for atoms at rest. Vzz is the tensor's principal value of largest size. A coupling is the size of eQVzz/h, for the isotope's tabulated quadrupole moment Q (Stone, IAEA, INDC(NDS)-0833, 2021). A site's number counts its element's sites in the structure's order.", "The gradients are those of the magnetic state, whose order, uneven filling of the orbitals or slight distortion can give a site a gradient or an asymmetry that the structure's symmetry forbids. Where it makes a site's atoms differ, the largest is given. An NQR line leaves out the hyperfine field of that order, which would split it.", "The remaining notes are on the crystal's structure and ground state.", "r²SCAN can give a metal moments that are too large, or that the real one lacks, and can choose the wrong order."], "caution": "Some of these results are doubtful; see the notes after them.", "structure": {"cell": {"a": 4.794, "b": 8.817, "c": 3.96}, "sites": [["Y", "2a", 0, 0, 0], ["Ni", "4f", 0.25, 0.25, 0.5], ["Ni", "4i", 0, 0.3212, 0], ["Rh", "2c", 0.5, 0, 0.5]], "relaxed_in": "r²SCAN", "starting_structure": "a guess, made by putting other elements into another crystal's structure, and relaxing or resizing it with learned potentials"}, "values": {"sites": {"Y": {"Vzz_1e21_V_per_m2": 6.06, "asymmetry": 0.42}, "Ni1": {"Vzz_1e21_V_per_m2": -0.83, "asymmetry": 0.91, "Vzz_axis": "at 41° to its shortest bond (to Ni)", "isotope": "61Ni", "quadrupole_coupling_size_MHz": 3.24, "highest_NQR_line_MHz": 1.83}, "Ni2": {"Vzz_1e21_V_per_m2": 0.9, "asymmetry": 0.32, "Vzz_axis": "along c", "isotope": "61Ni", "quadrupole_coupling_size_MHz": 3.54, "highest_NQR_line_MHz": 1.8}, "Rh": {"Vzz_1e21_V_per_m2": -5.31, "asymmetry": 0.68}}}, "ground_state": {"method": "r²SCAN", "program": "our DFT code", "energy_above_hull_meV_per_atom": 10, "magnetic_order": "ferromagnetic"}, "notes_on_the_results": {"notes": ["By Löwdin's projections, Ni1's d orbitals hold 8.80 electrons, and dxy + dx²−y² − (dxz + dyz)/2 − dz² is +0.12, with z along the axis of Vzz; Ni2's d orbitals hold 8.84 electrons, and dxy + dx²−y² − (dxz + dyz)/2 − dz² is +0.20, with z along the axis of Vzz. These counts move charge from anions to cations, so they compare only between sites with like neighbours, and to about 0.03 electron. A positive imbalance makes Vzz more positive, but uneven p orbitals, which aren't counted, often outweigh it.", "The gradient at Ni1 and Ni2 is less sure than the known error says. In our repeats of gradients over 0.3 × 10²¹ V/m² that passed our other checks, our DFT code's and VASP's sizes differed by over a quarter at 17 of 48 sites of Ni and 12 of 44 of Ir, against 4% of all others.", "At Y and Rh, a coarser mesh of k-points may change the gradient by up to a quarter, or by 0.04 × 10²¹ V/m² where it is small.", "Where the asymmetry is near 1, Vzz's sign and axis say little."]}, "run_times": {"this_property": ["Our DFT code, r²SCAN single point with electric field gradients, 2 runs (6 atoms, spin-polarised): 49 s (2,160 k-points) and 1.9 min (4,752 k-points) on 16 vCPUs (AMD EPYC).", "Our DFT code, r²SCAN single point (6 atoms, 1,152 k-points, spin-polarised): 33 s on 16 vCPUs (AMD EPYC).", "Together these used 52 vCPU-minutes."]}}